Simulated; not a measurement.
{"material": "amorphous SiO₂/largely crystalline HfO₂ with an oxide layer of 50% Y and 50% Zr", "family": "dipole layers between amorphous silica and largely crystalline hafnia", "design": {"dopant": "Y", "codopant": "Zr", "share": 50}, "added_cations_1e14_per_cm2": {"Y": 3.63, "Zr": 3.63}, "method": "Learned potentials made this structure. NEP89 quenched the two films, and PET-MAD relaxed them, and then, with every mass set to 25 u, melted the middle of the stack at 5000 K, held it at 3200 K for 4.5 ps, cooled it to 1400 K in 9 ps and then to 100 K, and relaxed it. r²SCAN at 500 eV (PAW, Γ point, dipole correction) then relaxed it for up to 12 steps, towards 0.12 eV/Å. Atoms tagged 0 stayed where the potentials put them, and those tagged 2 moved as one body. The undoped stacks' and crystalline oxides' values were calculated beforehand in the DFT code, with the same PAW files. A threshold shift is the vacuum step of a blank, which is the same stack with a layer of HfO₂, less this stack's.", "check_against_measurements": "This method missed its check: for six elements, differences between mean shifts were 0.32 V off, where 0.25 was allowed and predicting no change gives 0.44. That supports a large change's direction, and not its size. The other quantities are unchecked. Measured with Y alone, in other stacks: −0.14 V for 0.1 nm of its oxide, and −0.22 V for 0.7 nm (Zheng et al., IEEE Transactions on Electron Devices, 2022). No measured shift was compared for Zr.", "limits": "There is no silicon channel, gate metal or fixed charge, and the layer was put at the interface by hand. The potentials have no explicit long-range electrostatics. PET-MAD's energies favour large dipoles more than r²SCAN's do, so it probably exaggerates differences between layers. The slab's free faces can set its gap. The melt's height is fixed by an assumed volume for each oxide, which the added thickness mostly repeats.", "note": "This is one small glass. Its step scatters from glass to glass by 0.6 to 1.2 V, depending on the layer, so only the mean of many is a prediction. A state's shares are as the DFT code divides it among the atoms, and another division would give other shares.", "zero_of_the_shifts": "The blank only adds HfO₂ to HfO₂, which should shift nothing, yet its vacuum step lies 0.26 ± 0.05 V from that of the stack with no layer, for an unknown cause. So the zero of these shifts is unsure by about that much, and those from the blank were mostly more negative than the measured ones.", "threshold_shift_of_all_cells_V": {"mean": -0.286, "standard_error": 0.068, "cells": 128, "mean_from_the_stack_with_no_layer": -0.021}, "r2SCAN": {"vacuum_step_hafnia_less_silica_eV": -0.892, "slab_gap_eV": 3.962, "highest_filled_state_shares": {"Si": 0.0, "O": 0.96, "Hf": 0.04, "Zr": 0.0, "Y": 0.0}, "lowest_empty_state_shares": {"Si": 0.01, "O": 0.45, "Hf": 0.45, "Zr": 0.09, "Y": 0.0}, "threshold_shift_V": -0.724, "largest_force_left_eV_per_angstrom": 0.118, "dopants": {"Y": {"effective_coordination_number": 5.5, "oxygen_bond_angstrom": 2.277, "share_of_its_oxygens_on_Si": 0.62, "share_of_its_oxygens_on_Hf": 0.29}, "Zr": {"effective_coordination_number": 4.56, "oxygen_bond_angstrom": 2.054, "share_of_its_oxygens_on_Si": 0.41, "share_of_its_oxygens_on_Hf": 0.53}}, "Si_O_Si_bridges": 38, "oxygens_on_one_Si": 20, "O_O_bonds": 0}, "structure_from_the_learned_potentials": {"cell_angstrom": [10.5, 10.5, 29.0], "elements": "Si O Si O O O O O O Si O O O O Si Si O Si O Si O O O O Si O Si Si O O Si O O Si Si Si O O O Si O Si O O O Si Si Si Si O O O O O O O O O O O Si Si O O Si O O Si O O O O Hf O O O O O O O O O O O Hf Hf Hf O Hf O O O O O Hf Hf O O Hf O Hf O O O Hf O O O O Hf Hf O O Hf O O O O Hf Hf O O Hf Hf O O Hf O O Hf O O O Hf Hf O O O Hf O Hf O Hf O O O Zr Y Y O Zr O Zr O Zr O O O O Y O O O O Y O", "tags": "1110101011001010111000011000011000001001101011011110011011100010000111001111212221121112122211122121222212112221222121112112111221111221122122221111111111111111111111", "positions_angstrom": [[5.02, 10.275, 12.809], [9.897, 1.41, 10.161], [5.882, 1.434, 16.799], [9.895, 1.526, 6.088], [5.292, 7.066, 14.944], [2.95, 8.216, 5.366], [10.221, 8.46, 16.367], [3.954, 6.67, 8.79], [9.438, 3.034, 12.326], [8.702, 2.228, 11.023], [7.539, 0.433, 5.319], [5.524, 9.154, 5.291], [3.62, 9.47, 12.755], [8.316, 4.594, 7.731], [6.829, 8.927, 10.648], [4.426, 3.384, 8.614], [5.855, 3.46, 12.719], [7.279, 4.335, 8.942], [1.896, 2.102, 10.42], [0.412, 2.685, 6.631], [1.203, 8.597, 7.277], [1.874, 0.763, 8.255], [1.94, 2.366, 6.214], [7.198, 5.68, 9.855], [8.015, 6.238, 11.105], [10.326, 4.081, 6.066], [7.068, 9.426, 5.761], [8.041, 10.284, 8.36], [0.317, 2.795, 8.26], [5.77, 8.272, 9.649], [2.783, 3.819, 13.726], [9.375, 7.399, 7.311], [2.1, 6.208, 6.86], [9.219, 7.242, 5.694], [4.06, 9.236, 6.02], [2.875, 1.327, 7.065], [3.372, 3.59, 12.238], [3.12, 4.274, 8.285], [8.546, 5.795, 5.368], [9.96, 3.46, 16.627], [6.109, 9.501, 11.942], [1.636, 7.568, 6.087], [7.905, 7.838, 11.136], [5.764, 4.244, 8.26], [7.928, 3.228, 9.945], [4.714, 2.833, 11.763], [8.265, 1.59, 6.196], [4.276, 8.228, 9.05], [0.469, 6.704, 10.389], [4.734, 2.936, 10.159], [7.62, 10.093, 9.87], [0.289, 7.352, 5.161], [3.415, 0.221, 6.021], [9.642, 5.892, 10.994], [3.248, 8.781, 10.178], [9.588, 9.929, 8.025], [7.593, 5.632, 12.556], [4.554, 1.19, 12.076], [7.59, 1.43, 11.844], [7.849, 1.303, 7.775], [10.303, 8.498, 8.074], [2.657, 5.803, 8.334], [1.395, 5.874, 9.366], [7.112, 9.356, 7.393], [8.732, 4.411, 6.187], [4.313, 8.902, 7.571], [8.168, 8.371, 5.159], [0.814, 1.754, 9.332], [4.65, 2.472, 16.444], [10.477, 8.044, 9.618], [4.19, 2.051, 7.711], [7.878, 3.098, 5.695], [5.681, 8.909, 15.722], [9.555, 2.097, 17.489], [9.572, 7.086, 18.532], [5.328, 10.459, 17.151], [0.852, 4.302, 23.84], [4.268, 0.556, 20.089], [4.354, 4.302, 23.84], [0.854, 9.551, 23.84], [9.606, 1.893, 21.83], [4.168, 5.952, 20.114], [2.796, 3.431, 18.844], [7.854, 9.55, 23.839], [0.507, 8.413, 18.168], [3.256, 6.681, 15.896], [6.04, 6.545, 19.535], [4.355, 9.551, 23.84], [2.668, 1.703, 19.732], [6.105, 9.868, 22.02], [6.102, 1.895, 21.831], [9.605, 9.868, 22.019], [0.872, 1.014, 20.174], [9.05, 6.288, 14.923], [2.42, 2.137, 16.441], [2.603, 8.4, 23.411], [4.351, 7.11, 23.778], [4.617, 6.37, 12.268], [9.605, 3.151, 23.413], [9.467, 3.388, 15.072], [4.354, 5.736, 22.31], [7.856, 4.301, 23.841], [7.856, 7.109, 23.78], [4.356, 1.861, 23.787], [9.483, 5.235, 19.412], [2.604, 4.62, 22.022], [1.869, 6.628, 17.449], [2.248, 8.791, 19.054], [9.605, 4.615, 22.018], [6.104, 3.15, 23.414], [9.605, 8.4, 23.411], [8.653, 3.323, 19.732], [0.854, 7.109, 23.784], [4.356, 0.489, 22.314], [2.598, 7.146, 21.826], [5.95, 4.383, 19.201], [0.855, 1.86, 23.786], [0.917, 1.027, 15.707], [8.625, 7.027, 16.602], [2.657, 5.418, 18.93], [2.606, 1.898, 21.832], [2.401, 7.294, 14.252], [9.546, 1.33, 19.424], [2.604, 3.152, 23.415], [2.736, 0.792, 17.921], [9.885, 10.098, 18.428], [3.983, 9.536, 18.569], [6.106, 4.618, 22.022], [6.105, 7.144, 21.828], [6.78, 2.733, 19.98], [7.836, 5.934, 20.251], [0.888, 5.418, 20.002], [7.77, 0.86, 20.155], [7.856, 0.486, 22.313], [0.854, 5.738, 22.31], [1.095, 3.599, 16.721], [5.442, 8.347, 19.107], [7.854, 1.859, 23.782], [0.856, 0.488, 22.314], [9.328, 4.759, 17.42], [7.856, 5.735, 22.311], [9.608, 7.143, 21.828], [6.104, 8.401, 23.41], [2.605, 9.872, 22.023], [9.262, 0.798, 14.166], [7.155, 1.285, 15.832], [0.471, 1.742, 13.76], [2.591, 0.228, 11.101], [7.642, 2.266, 13.869], [6.563, 4.357, 15.239], [3.073, 7.533, 12.434], [3.71, 4.888, 14.545], [5.825, 4.36, 17.113], [3.92, 8.43, 16.693], [5.757, 5.416, 13.647], [1.165, 0.428, 12.603], [1.216, 4.121, 13.569], [2.725, 2.35, 14.447], [7.577, 8.736, 16.195], [9.283, 0.055, 16.183], [4.096, 5.322, 17.289], [1.272, 7.012, 11.73], [6.831, 6.227, 17.566], [5.528, 10.321, 14.317], [9.811, 5.076, 13.389], [6.476, 2.261, 18.075]]}, "structure_after_r2SCAN": {"cell_angstrom": [10.5, 10.5, 29.0], "elements": "Si O Si O O O O O O Si O O O O Si Si O Si O Si O O O O Si O Si Si O O Si O O Si Si Si O O O Si O Si O O O Si Si Si Si O O O O O O O O O O O Si Si O O Si O O Si O O O O Hf O O O O O O O O O O O Hf Hf Hf O Hf O O O O O Hf Hf O O Hf O Hf O O O Hf O O O O Hf Hf O O Hf O O O O Hf Hf O O Hf Hf O O Hf O O Hf O O O Hf Hf O O O Hf O Hf O Hf O O O Zr Y Y O Zr O Zr O Zr O O O O Y O O O O Y O", "tags": "1110101011001010111000011000011000001001101011011110011011100010000111001111212221121112122211122121222212112221222121112112111221111221122122221111111111111111111111", "positions_angstrom": [[5.163, 10.309, 12.836], [9.967, 1.395, 10.145], [6.203, 1.489, 16.658], [9.895, 1.526, 6.088], [5.571, 7.111, 14.911], [2.95, 8.216, 5.366], [10.613, 8.521, 16.248], [3.954, 6.67, 8.79], [9.62, 3.134, 12.196], [8.816, 2.273, 10.986], [7.539, 0.433, 5.319], [5.524, 9.154, 5.291], [3.775, 9.518, 12.632], [8.316, 4.594, 7.731], [6.862, 8.969, 10.664], [4.426, 3.384, 8.614], [6.079, 3.546, 12.613], [7.283, 4.323, 8.936], [1.967, 2.193, 10.361], [0.412, 2.685, 6.631], [1.203, 8.597, 7.277], [1.874, 0.763, 8.255], [1.94, 2.366, 6.214], [7.171, 5.657, 9.862], [8.06, 6.261, 11.038], [10.326, 4.081, 6.066], [7.068, 9.426, 5.761], [8.041, 10.284, 8.36], [0.317, 2.795, 8.26], [5.702, 8.377, 9.734], [3.021, 3.882, 13.613], [9.375, 7.399, 7.311], [2.1, 6.208, 6.86], [9.219, 7.242, 5.694], [4.06, 9.236, 6.02], [2.875, 1.327, 7.065], [3.616, 3.708, 12.119], [3.12, 4.274, 8.285], [8.546, 5.795, 5.368], [10.35, 3.512, 16.489], [6.313, 9.519, 12.056], [1.636, 7.568, 6.087], [7.966, 7.857, 10.995], [5.764, 4.244, 8.26], [7.973, 3.221, 9.912], [4.933, 2.866, 11.717], [8.265, 1.59, 6.196], [4.25, 8.234, 9.048], [0.507, 6.727, 10.378], [4.823, 2.826, 10.106], [7.591, 10.157, 9.866], [0.289, 7.352, 5.161], [3.415, 0.221, 6.021], [9.664, 5.89, 10.855], [3.163, 8.779, 10.126], [9.588, 9.929, 8.025], [7.734, 5.727, 12.528], [4.768, 1.242, 12.096], [7.745, 1.493, 11.869], [7.849, 1.303, 7.775], [10.303, 8.498, 8.074], [2.657, 5.803, 8.334], [1.421, 5.876, 9.372], [7.112, 9.356, 7.393], [8.732, 4.411, 6.187], [4.313, 8.902, 7.571], [8.168, 8.371, 5.159], [0.86, 1.772, 9.324], [4.95, 2.469, 16.265], [10.534, 8.075, 9.619], [4.19, 2.051, 7.711], [7.878, 3.098, 5.695], [6.01, 8.939, 15.719], [9.918, 2.148, 17.333], [9.947, 7.162, 18.408], [5.729, 10.519, 17.126], [1.263, 4.458, 23.704], [4.678, 0.689, 19.965], [4.764, 4.458, 23.704], [1.264, 9.707, 23.705], [10.016, 2.049, 21.695], [4.598, 6.092, 20.007], [3.204, 3.595, 18.855], [8.264, 9.706, 23.704], [0.874, 8.487, 18.061], [3.55, 6.771, 15.83], [6.462, 6.641, 19.408], [4.766, 9.707, 23.705], [3.063, 1.826, 19.599], [6.515, 10.024, 21.885], [6.513, 2.051, 21.695], [10.016, 10.024, 21.884], [1.262, 1.15, 20.033], [9.41, 6.341, 14.789], [2.754, 2.065, 16.222], [3.014, 8.556, 23.276], [4.761, 7.267, 23.642], [4.724, 6.505, 12.252], [10.015, 3.307, 23.277], [9.81, 3.455, 14.956], [4.765, 5.892, 22.174], [8.267, 4.457, 23.705], [8.267, 7.265, 23.645], [4.766, 2.017, 23.652], [9.891, 5.314, 19.298], [3.014, 4.776, 21.886], [2.197, 6.704, 17.366], [2.623, 8.85, 18.97], [10.016, 4.771, 21.882], [6.515, 3.306, 23.278], [10.016, 8.556, 23.276], [9.029, 3.415, 19.562], [1.265, 7.265, 23.649], [4.766, 0.645, 22.179], [3.009, 7.302, 21.691], [6.345, 4.494, 19.081], [1.266, 2.016, 23.651], [1.254, 0.986, 15.503], [9.024, 7.085, 16.472], [3.059, 5.562, 18.872], [3.016, 2.054, 21.697], [2.62, 7.366, 14.209], [9.938, 1.411, 19.269], [3.015, 3.308, 23.28], [3.107, 0.861, 17.81], [10.257, 10.173, 18.297], [4.351, 9.621, 18.508], [6.516, 4.774, 21.887], [6.516, 7.3, 21.693], [7.157, 2.816, 19.809], [8.256, 6.053, 20.115], [1.278, 5.556, 19.908], [8.159, 0.972, 20.005], [8.266, 0.642, 22.178], [1.264, 5.894, 22.175], [1.499, 3.554, 16.563], [5.853, 8.42, 18.916], [8.265, 2.015, 23.647], [1.266, 0.644, 22.178], [9.802, 4.832, 17.3], [8.267, 5.891, 22.176], [10.018, 7.299, 21.693], [6.515, 8.557, 23.275], [3.016, 10.028, 21.888], [9.547, 0.901, 14.035], [7.46, 1.292, 15.68], [0.735, 1.8, 13.597], [2.844, 0.35, 10.969], [7.918, 2.43, 13.828], [6.828, 4.405, 15.102], [3.132, 7.601, 12.357], [3.921, 4.933, 14.476], [6.164, 4.448, 17.001], [4.227, 8.51, 16.641], [5.924, 5.494, 13.574], [1.4, 0.456, 12.436], [1.454, 4.143, 13.441], [3.013, 2.374, 14.236], [7.949, 8.773, 16.063], [9.625, 0.069, 16.026], [4.451, 5.433, 17.205], [1.259, 6.915, 11.784], [7.237, 6.268, 17.422], [5.577, 10.329, 14.371], [10.11, 5.196, 13.198], [6.802, 2.397, 17.886]]}, "run_times": ["melt and quench of 2 cells with the learned potential PET-MAD, 64 runs (166 atoms): 2,063 to 6,118 s each on 4 vCPUs (AMD EPYC, Intel Xeon).", "r²SCAN relaxation, 128 runs (166 atoms): 125 to 1,102 s each on 16 vCPUs (AMD EPYC, Intel Xeon).", "HSE06 single point, 4 runs (166 atoms): 423 to 1,475 s each on 16 vCPUs (AMD EPYC, Intel Xeon)."]}